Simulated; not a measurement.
{"formula": "C14H24Cl12MnN8Nb6", "space_group": "Fm-3m", "property": "magnetic ground state among collinear orders", "method": {"name": "r²SCAN+rVV10", "program": "dft", "known_error": "On insulators without a U in our tests, it told rightly whether a magnet has a net moment or is an antiferromagnet in 124 of 135, missed measured ordered moments by 0.4 μB on average, and gave an order to 9 of 22 that really have none. Its competing phases and elements may have used any of our builds. Put on one zero, their energies agreed within 0.13 meV per atom in nine of ten, but about one magnetic run in fifty ended in another state."}, "notes": ["The moments are spins alone, and a site's is that within a sphere whose radius is about 0.4 of its atom's shortest bond.", "Without a U, the gap in r²SCAN+rVV10 of a compound with moments on an open d shell can be several times too narrow."], "caution": "Some of these results are doubtful; see the notes after them.", "values": {"magnetic_order": "ferromagnetic", "kind_of_order_is_decided_in_this_method": false, "net_moment_μB_per_formula_unit": 5.0, "magnetisation_T": 0.064, "site_moments_μB": {"Mn": 4.23}, "list_of_orders": [{"order": "spins opposed in half of the Mn–Mn pairs at 10.86 Å", "energy_meV_per_magnetic_atom": -0.1}, {"order": "spins opposed in 2/3 of the Mn–Mn pairs at 10.86 Å", "energy_meV_per_magnetic_atom": 0.0}, {"order": "parallel spins", "energy_meV_per_magnetic_atom": 0}]}, "structure": {"cell": {"a": 15.365}, "sites": [["Mn", "4a", 0, 0, 0], ["Nb", "24e", 0.3654, 0, 0], ["C", "24e", 0.219, 0, 0], ["C", "32f", 0.1938, 0.1938, 0.1938], ["N", "8c", 0.25, 0.25, 0.25], ["N", "24e", 0.1435, 0, 0], ["H", "96k", 0.1533, 0.1533, 0.2355], ["Cl", "48i", 0.5, 0.1593, 0.1593]], "relaxed_in": "r²SCAN+rVV10", "starting_structure": "a measured one from the Crystallography Open Database"}, "ground_state": {"method": "r²SCAN+rVV10", "program": "dft", "energy_above_hull_meV_per_atom": 258}, "notes_on_the_results": {"notes": ["By their coarse meshes of k-points, the list's energies can be several meV off.", "The magnetic order is undecided, since the lowest states are too close to rank with confidence. One of them has opposed spins and no net moment, and the values are for another. The spins lie 10.9 Å or more apart and hardly couple, so they would be paramagnetic at all but the lowest temperatures.", "This is the lowest state found from three collinear starts. The list's distances and energies, per Mn, are from rougher runs with fewer k-points, on the structure relaxed from parallel spins. With the full k-points, and relaxed only where that promised a gain, the best other state lies within 0.1 meV per Mn of it.", "Holding a net 1 μB per Mn in place of 5 costs 2.4 eV with no atom moved, so that wasn't relaxed."]}}